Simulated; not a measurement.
{"formula": "Sr2ZnWO6", "space_group": "P2_1/c", "property": "point defect", "of": {"defect": "N on O's site", "site": ["O", "4e", 0.2666, 0.7173, 0.0273]}, "method": {"name": "r²SCAN supercell at one k-point, searched from several starting structures in PBEsol, relaxed in VASP, given its energies by single points in our DFT code, corrected for its size, and set against HSE06's band edges", "program": "VASP 6.6.1 for the supercells' structures, with our DFT code for their energies, our DFT code for the band edges and the permittivity, and pydefect 0.10.1 for the correction", "known_error": "Twenty-four acceptors' levels were 0.26 eV from measured ones on average, and mostly too deep; formation energies were 0.5 eV off for Schottky and Frenkel pairs, nearly all in halides, and a like calculation of neutral oxygen vacancies was 0.8 eV off. All those tests but the oxygen vacancies' had VASP's energies for the supercells, and not our DFT code's. The cells weren't relaxed again in our DFT code, which would usually change the energies only slightly. A capture's relaxation and emission peak are more sensitive to that."}, "notes": ["No charge more positive than +3 was calculated, though it may reach one, so a level may be missing, and the formation energy too high. Only the nearest neighbours are listed, so longer bonds may be left out. In such a compound of W, HSE06's gap may be too wide as well as too narrow, and the levels' depths err with it. The edges' error also passes into the formation energies of charged states, and of those with a shallow or localised carrier.", "The remaining notes are on the crystal's structure and ground state.", "In a wide-gap oxide of Ti, V, Nb, Ta, Mo or W, the gap in r²SCAN is typically 0 to 15% below the measured edge of absorption, by our tests.", "With spin–orbit coupling a gap in r²SCAN is usually too narrow, so it needn't be nearer the real one than the gap without."], "caution": "Some of these results are doubtful; see the notes after them.", "values": {"host_band_gap_eV": 4.58, "stable_charges": null, "transition_levels": [{"charges": "+3/+2", "above_valence_band_eV": null, "below_conduction_band_eV": null}, {"charges": "+2/+1", "above_valence_band_eV": null, "below_conduction_band_eV": null}, {"charges": "+1/-1", "above_valence_band_eV": null, "below_conduction_band_eV": null}], "formation_energy_with_fermi_level_at_valence_band_top_eV": {"+3": null, "+2": null, "+1": null, "0": 2.83, "-1": 4.45}, "formation_energy_with_fermi_level_in_mid_gap_eV": 2.16, "growth_for_these_energies": {"favours_the_defect": "most", "chemical_potentials_from_elements_at_0_K_eV": {"N": -1.03, "O": -3.32}, "in_equilibrium_with": ["N₂ gas at 1000 K and 1 bar", "elemental Zn", "solid Sr₂WO₅ from our own calculations"]}, "unpaired_electrons": {"+3": null, "+2": null, "+1": 0, "-1": 0}, "capture_of_a_carrier": {"charge_before": 0, "captures": "electron", "zero_phonon_line_eV": 2.96, "relaxation_energy_eV": 1.5, "mean_phonon_energy_meV": 52, "huang_rhys_factor": 28.7, "classical_barrier_to_nonradiative_capture_eV": 0.36, "emission_peak_if_radiative_eV": 1.46, "emission_width_at_300_K_eV": 0.75}}, "structure": {"cell": {"a": 5.627, "b": 5.607, "c": 9.713, "beta": 125.35}, "sites": [["Sr", "4e", 0.2524, 0.017, 0.7495], ["Zn", "2a", 0, 0, 0], ["W", "2d", 0.5, 0, 0.5], ["O", "4e", 0.2077, 0.0063, 0.2609], ["O", "4e", 0.2666, 0.7173, 0.0273], ["O", "4e", 0.3125, 0.2373, 0.0279]], "relaxed_in": "r²SCAN", "starting_structure": "a measured one from the Crystallography Open Database"}, "ground_state": {"method": "r²SCAN", "program": "our DFT code", "energy_above_hull_meV_per_atom": 0, "magnetic_order": "none"}, "notes_on_the_results": {"notes": ["The perfect crystal gains by a distortion that a defect or a carrier set off in another calculation, so it is probably unstable at 0 K, and these numbers are for the undistorted form.", "Charges from +3 to −1 were calculated, in a supercell of 80 atoms whose images lie 11.2 Å apart. There, at one mean-value k-point, away from Γ, VASP relaxed 18 defect structures with PBEsol, and then, with r²SCAN, the best at each charge that the defect held. A relaxation stops, often at its first step in the second functional, once it is predicted to gain under 4 meV more in the first or 8 meV in the second, and that gain is counted. One that runs out of steps may have up to 50 meV left. The size correction (after Kumagai and Oba) uses a static permittivity of 25 to 32 by axis. Of three sites it is on the one that is lowest at a charge of −1, by 0.01 and 0.02 eV in PBEsol. Its other charges were started only there, and on another site its levels may differ.", "Aligned by the mean electrostatic potential, HSE06's valence-band top lies 0.88 eV below r²SCAN's, and its conduction-band bottom 0.37 eV above r²SCAN's, whose gap is 3.32 eV with the supercell's settings. These values leave out spin–orbit coupling, which narrows the ground state's gap by 0.10 eV. Unless it is said below, a deep level stays put while those edges move, so its depth changes by that edge's shift.", "The formation energies and levels are from single points in our DFT code with r²SCAN, at the same k-point, on the structures that VASP relaxed: the perfect cell's and the defect's at charges of +3, +2, +1, 0 and −1. The elements' energies are our DFT code's too, as the chemical potentials are. The structures, the spins, the orbitals that decide which states count and the relaxation that follows a capture are VASP's. So are r²SCAN's own gap and band edges above, and the energy by which the perfect crystal traps a carrier, which therefore compares only roughly with the energies here.", "At a charge of −1, it has 1 W at 1.80 Å, 1 Zn at 2.01 Å and 1 Sr at 2.63 Å, where O had 1 W at 1.92 Å, 1 Zn at 2.09 Å and 1 Sr at 2.57 Å. At a charge of +2, with one unpaired electron and 57% of the atoms' spin on one N, it has 1 O at 1.36 Å, 1 W at 2.01 Å and 1 Sr at 2.46 Å, where O had 1 W at 1.92 Å, 1 Zn at 2.09 Å and 1 Sr at 2.57 Å (of which 1 Zn is now 3.35 Å away), and lies 1.4 Å off the site. At a charge of +3, it has 2 O at 1.39 to 1.54 Å, 1 W at 1.98 Å and 1 Sr at 2.72 Å, where O had 1 W at 1.92 Å, 1 Zn at 2.09 Å and 1 Sr at 2.57 Å (of which 1 Zn is now 3.44 Å away), and lies 1.5 Å off the site.", "At a charge of +1 it or the atoms near it can rearrange, but the best such structure that was found misses being stable by 0.29 eV where it comes nearest: it has 1 O at 1.57 Å, 1 W at 1.91 Å and 1 Sr at 2.47 Å, where O had 1 W at 1.92 Å, 1 Zn at 2.09 Å and 1 Sr at 2.57 Å (of which 1 Zn is now 2.53 Å away), and lies 0.6 Å off the site.", "At a charge of 0 the defect can capture an electron from the conduction-band bottom, which frees 2.96 eV. The atoms then move, by 3.6 amu^½ Å in mass-weighted distance, and give 1.50 eV to phonons, so the emission peaks at 1.46 eV. Of that relaxation, 0.37 eV is the correction for the cell's size, mostly for the ions' polarisation beyond it. The motion and its forces are only those within the cell. By the forces that set off that motion, the phonons' mean energy is 52 meV, and so the Huang–Rhys factor is 29. That makes the band 0.66 eV wide at half its height in the cold, and 0.75 eV at 300 K. The two states' parabolas cross 0.36 eV up, which is the classical barrier to capture without light. Any error in HSE06's gap passes into these energies. This capture is at the level (0/−1), 1.62 eV above the valence-band top and 2.96 eV below the conduction-band bottom. That isn't among the levels above, since the state at a charge of 0 misses being stable by 0.11 eV where it comes nearest. In that state, with one unpaired electron and 59% of the atoms' spin on one N, it has 1 W at 1.95 Å, 1 Zn at 2.03 Å and 1 Sr at 2.68 Å, where O had 1 W at 1.92 Å, 1 Zn at 2.09 Å and 1 Sr at 2.57 Å. Stiff modes rule the phonons' mean energy, so the Huang–Rhys factor is a lower bound. The electron is taken from its band's edge, though by this method it first traps itself in this crystal, by 0.57 eV, which would lower the zero-phonon line by as much. In our tests in GaN, this method's emission peaks were 0.15 to 0.9 eV too low.", "The closed shell at a charge of +1 came out unstable beside a stable open one, from whose structure it wasn't started. So a lower form or spin of it may have been missed, and its energy and levels aren't settled.", "These numbers aren't settled, and are only for information. With the Fermi level at the valence-band top, the formation energy came out at 1.28 eV at a charge of +1.", "N₂ and O₂ are taken as no richer than at 1000 K and 1 bar, and all else is at 0 K. With the Fermi level near enough to the valence-band top, or less than 0.13 eV below the conduction-band bottom, its energy is below zero, so it would form until it had pushed the Fermi level back.", "With two or more holes, this defect may have a lower structure than the search found, since the atoms around it can then bond or move in more ways than were tried. So the values that this is likeliest to change aren't given, and the others are for the structures that were found."]}, "run_times": {"this_property": ["Our DFT code, r²SCAN single point, 7 runs: from 8 s (20 atoms, 36 k-points) to 2.3 min (80 atoms, 1 k-point, spin-polarised) on 4 vCPUs, summing to 7.8 min.", "Our DFT code, HSE06 single point with band energies (20 atoms, 24 k-points, bands at 6 k-points): 1.9 min on 16 vCPUs (AMD EPYC).", "Our DFT code, r²SCAN single point with band energies (20 atoms, 80 k-points, bands at 4 k-points): 14 s on 4 vCPUs (AMD EPYC).", "Our DFT code, r²SCAN DFPT Γ-point phonons, permittivity and Born charges with their ground state (20 atoms, 36 k-points, further k-points of its own for the field's response): 29 s on 16 vCPUs (AMD EPYC).", "pydefect, finite-size charge corrections, 21 runs: 2 to 3 s each on 4 vCPUs, summing to 46 s.", "Its runs, timed or not, include those on the perfect crystal, and any on an element, but not those behind its hull of competing phases."]}}